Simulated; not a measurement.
{"formula": "BaCaV2O7", "space_group": "Pnma", "property": "lattice thermal conductivity", "of": {"temperature_K": 600}, "method": {"name": "the phonons' Boltzmann equation with three-phonon, four-phonon and isotope scattering, and wave-like tunnelling between branches, on forces from r²SCAN", "program": "The DFT code, phono3py 4.13 and FourPhonon 1.3, with our own scripts for the force constants", "known_error": "In our tests near 300 K, some in PBEsol, crystals that were too anharmonic for this method or had imaginary modes came out at 0.3 to 4 times the measured value."}, "notes": ["The crystal is taken as perfectly ordered, and any mixing of its elements on one kind of site, as in a solid solution, would usually lower the conductivity, and greatly if their masses differ widely.", "An element's sites are numbered in the order in which the structure lists them.", "Wavevectors q are in the reciprocal axes of the conventional cell.", "The remaining notes are on the crystal's structure and ground state.", "In our tests on thirteen oxides of pentavalent V, the gap in r²SCAN was from 13% narrower than the measured one to 30% wider, and more often wider."], "caution": "Some of these results are doubtful; see the notes after them.", "structure": {"cell": {"a": 15.481, "b": 5.786, "c": 7.418}, "sites": [["Ba", "4c", 0.2131, 0.25, 0.1376], ["Ca", "4c", 0.4463, 0.25, 0.3854], ["V", "4c", 0.1436, 0.25, 0.6615], ["V", "4c", 0.441, 0.25, 0.8051], ["O", "4c", 0.0369, 0.25, 0.559], ["O", "4c", 0.2237, 0.25, 0.5135], ["O", "4c", 0.3522, 0.25, 0.9261], ["O", "8d", 0.0587, 0.5197, 0.1596], ["O", "8d", 0.1545, 0.0164, 0.7969]], "relaxed_in": "r²SCAN", "starting_structure": "a calculated one from the Materials Project"}, "values": {"conductivity_W_per_m_K": null}, "ground_state": {"method": "r²SCAN", "program": "dft", "energy_above_hull_meV_per_atom": 0, "magnetic_order": "none"}, "notes_on_the_results": {"notes": ["The conductivity isn't settled, since at 600 K the calculated widths of its phonons are on average 14.4% of their frequencies, and we trust this perturbation theory only up to 8%. Without four-phonon scattering, whose calculated rates are unsure once they are so high, the mean width would be 8.1%. The fitted force constants give no imaginary phonon.", "The solution itself came to 0.78 W/(m K), as a mean over directions. That and the figures below may be far off, and count as no values. In our tests, crystals that were too anharmonic mostly came out at 0.4 to 0.9 times their measured conductivities, but CuI at 4 times. The force constants were fitted to the forces in 36 randomly displaced supercells, with Born charges found by perturbation theory with r²SCAN.", "By direction, the solution came to 0.72 W/(m K) along a, 0.87 along b and 0.75 along c.", "The heat capacity is 2.50 MJ/(m³ K). In displacements as large as classical thermal motion's, the cubic forces are 21% of the harmonic ones. The strongest bonds set that figure, which says little of a loosely held atom. Over all the modes, most of which carry little heat, the phonons' widths are on average 14.4% of their frequencies, and would be 8.1% without four-phonon scattering. Four-phonon collisions make 36% of the scattering of those that carry the heat.", "Half of the heat is carried by phonons below 85 cm⁻¹, and nine tenths below 802, in a spectrum that reaches 998 and whose widest gap runs from 440 to 595. Half is carried by free paths of over 0.51 nm, in modes that hold 3.9% of the heat capacity. Half is carried by phonons that are faster than 1.6 km/s, and half by those that live longer than 0.33 ps. These medians follow whichever modes still carry the heat, so more scattering can raise them.", "By frequency, in steps of 100 cm⁻¹ from zero, the shares of the heat are 52, 13, 9, 5, 2, 0, 0, 7 and 8%, with 3% above 900. By branch, counted from the lowest at each wavevector, the first 6 carry 10, 15, 7, 3, 2 and 1%, and the other 126 together 61%.", "These are the 8 modes with the largest shares of the heat on this mesh of 105 wavevectors, each with its number of equivalent wavevectors, its frequency, speed and lifetime, and their joint share: branch 1 at q = (0, 1/7, 0), ×2, 19 cm⁻¹, 2.3 km/s, 7.2 ps, 4.4%; branch 2 at q = (0, 0, 1/5), ×2, 23 cm⁻¹, 2.5 km/s, 5.2 ps, 4.2%; branch 2 at q = (1/3, 0, 0), ×2, 18 cm⁻¹, 2.4 km/s, 6.1 ps, 3.6%; branch 3 at q = (0, 0, 1/5), ×2, 37 cm⁻¹, 3.7 km/s, 1.7 ps, 2.8%; branch 2 at q = (1/3, 0, 1/5), ×4, 28 cm⁻¹, 2.3 km/s, 2.1 ps, 2.2%; branch 3 at q = (0, 1/7, 0), ×2, 39 cm⁻¹, 3.1 km/s, 1.7 ps, 1.8%; branch 2 at q = (0, 1/7, 1/5), ×4, 31 cm⁻¹, 2.2 km/s, 1.6 ps, 1.5%; branch 1 at q = (0, 0, 1/5), ×2, 21 cm⁻¹, 2.0 km/s, 2.7 ps, 1.4%. The modes nearest Γ also stand for the longer waves that the mesh misses, so their shares, and those of the lowest frequencies, depend on the mesh. The four-phonon rates are sampled at random, so the lifetime and share of a mode that is scattered mostly that way can be far off.", "It would be 20% higher without four-phonon scattering, the same with one isotope of each element, and the same by relaxation times, which treat every collision as resisting the flow. Tunnelling between modes gives 74% of it, or 0.58 W/(m K), which is left out of the shares of the heat above. Our own correction for the longest sound waves, which phono3py's mesh samples poorly, gives 3% of the conductivity. In grains of 100 nm, whose walls scatter every phonon, it is 0.77 W/(m K), or 99% as much. Of the heat in those grains, tunnelling aside, half is carried below 95 cm⁻¹ and nine tenths below 804, and the lowest three branches carry 30%. With the bulk crystal's tunnelling, the conductivity within such a grain is 0.71 W/(m K) along a, 0.86 along b and 0.74 along c. Tunnelling isn't calculated again for the mean values without four-phonon scattering, with one isotope of each element and in grains, but is held at 0.58 W/(m K).", "By the fitted force constants, the lowest optical mode at Γ is 36 cm⁻¹, moving the atoms mostly along b, with 86% of its kinetic energy on Ba and 12% on O; and the lowest mode of the waves that double the cell, at q = (0, 1/2, 0), is 21 cm⁻¹, with 48% of its kinetic energy on O (23% on O3), 22% on V (14% on V2), 18% on Ba and 12% on Ca. Under 40 cm⁻¹ the fit can be off by tens of cm⁻¹, and can hide a weak instability.", "At 600 K its phonons are strongly damped. Heat then also shifts their frequencies, which is left out, and can change the value by a third or more.", "A separate calculation of its harmonic spectrum, by frozen waves, found no imaginary mode at its own wavevectors."]}, "run_times": {"this_property": ["Drawing of randomly displaced supercells: 4 s on 4 vCPUs (AMD EPYC).", "r²SCAN single point, 40 runs: from 13 s (176 atoms, 1 k-point) to 1.7 min (220 atoms, 3 k-points) on 16 vCPUs (AMD EPYC), summing to 25 min.", "r²SCAN DFPT permittivity and Born charges with their ground state (44 atoms, 18 k-points, further k-points of its own for the field's response): 49 s on 16 vCPUs (AMD EPYC).", "phono3py and FourPhonon, phonon Boltzmann transport with three-phonon scattering and randomly sampled four-phonon processes, after a fit of force constants to given forces (44 atoms, 105 three-phonon q-points): 8.4 min on 16 vCPUs (Intel Xeon).", "Together these used 9.3 vCPU-hours."]}}